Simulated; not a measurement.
{"formula": "Pd5Pt2Cu4", "space_group": "C2/m", "property": "Bader charges", "method": {"name": "r²SCAN, with Bader's analysis of the density", "program": "our DFT code", "known_error": "In our tests on over 100 crystals, our DFT code's and VASP's mean charges of an element differed by 0.01 e in the median, and by about 0.3 e at most, in perchlorates, where our DFT code's match a calculation with all the electrons."}, "notes": ["Sites are numbered by element in the order of the structure's list, and are given only where an element's atoms differ by 0.05 e or more.", "A Bader charge is not an oxidation state: in a salt it's usually smaller, and in an alloy it also counts how the atoms share the space.", "Our own script averages the atoms' charges, and gives any maximum of the density on a bond between two like atoms of a non-metal or metalloid to those atoms.", "Electrons between the atoms, as in an electride, count as an atom's unless the density has a maximum there.", "The values leave out spin–orbit coupling."], "structure": {"cell": {"a": 8.55, "b": 3.85, "c": 9.556, "beta": 104.3}, "sites": [["Pd", "2a", 0, 0, 0], ["Pd", "4i", 0.2751, 0, 0.9061], ["Pd", "4i", 0.3604, 0, 0.5509], ["Pt", "4i", 0.0835, 0, 0.6425], ["Cu", "4i", 0.1879, 0, 0.2707], ["Cu", "4i", 0.4533, 0, 0.1804]], "relaxed_in": "r²SCAN", "starting_structure": "a calculated one from the Alexandria database"}, "values": {"mean_charges_e": {"Pd": -0.1, "Pt": -0.37, "Cu": 0.3}, "charges_of_unlike_sites_e": {"Pd1": -0.16, "Pd2": -0.15, "Pd3": -0.01}, "mean_basin_volumes_Å3": {"Pd": 14.9, "Pt": 17.0, "Cu": 10.9}}, "ground_state": {"method": "r²SCAN", "program": "our DFT code", "energy_above_hull_meV_per_atom": 30, "magnetic_order": "none"}, "run_times": {"this_property": ["Our DFT code, r²SCAN single point with Bader charges (11 atoms, 588 k-points): 31 s on 16 vCPUs (AMD EPYC)."]}}